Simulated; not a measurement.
{"title": "Diffusion of Y through β-W, by vacancies", "series": ["Guests in β-W, on the host's site", "Y in elemental metals, on the host's site"], "method": "Plane-wave PAW DFT in our DFT code, in a neutral periodic cell of the ideal crystal, of fixed size, at 0 K, with no zero-point energy or spin–orbit coupling. The learned potentials PET-MAD-S 1.6 and PET-OMat-S 1.0 proposed starting structures, and give none of the values. r²SCAN relaxed them with quicker settings: a 2×2×2 k-mesh, a smearing of 0.2 eV, coarser grids, larger cores for a host's late metals, and plane waves that fade out around 390 eV. r²SCAN's energies are single points at those structures, on a 5×5×5 mesh (interpolated from a coarser one) with that cutoff at 390 eV and a search for lower electronic and magnetic states, and are extrapolated from a smearing of 0.1 eV to none. PBEsol, RPBE and optB86b-vdW gave single points on the coarse mesh, with spin only where r²SCAN has moments and with those structures stretched to each one's own lattice, and take r²SCAN's correction for the mesh.", "search": "As the barrier was high, each potential led a search of its own. In the one that is kept, the potential found 16 forms and tried 76 paths between them. Over both, r²SCAN made 53 relaxations, screened the saddles that could matter by single points, and made 25 climbing-image elastic bands, from bent starts. No saddle's vibrations were calculated. The search allows one vacancy, within 5.1 Å of the guest, and at most one host atom on a wrong site, so it leaves out clusters of vacancies. This is diffusion through the perfect lattice, while in a real film grain boundaries are often much faster.", "definitions": "The migration barrier is the highest saddle of the lowest path found on which the guest can travel without end, over the defect's lowest form. The pair has to travel as a whole, so the vacancy must also get round the guest, or leave it and come back. A binding energy is positive where the two attract. The activation energies are the highest saddle over the lone guest on its site, with and without the cost of making the vacancy, and hold at low temperature while few guests are paired. But where a vacancy costs less than the binding energy, most guests on these sites are paired in equilibrium, so the one with equilibrium vacancies counts from the pair, and equals the migration barrier. Clusters aren't allowed for. A guest that prefers another sort of site has to pay that difference too. A removed host atom joins the host. A relaxation volume is by how much the defect would swell a free crystal, and directions are on the conventional cell's three axes.", "known_errors": "Against measurements, the main method's activation energies were 7% off on average (0.23 eV, and at worst 32% too low, for Pt in Pt) for self-diffusion in 9 metals, and 6% off on average (0.22 eV, and at worst 17% too high, for Al in Zr) for 14 solutes in Ni, W, Ti and Zr. Differences between guests in one host were off by 0.28 eV, which is 74% of their mean size, and 10 of the 11 over 0.3 eV had the right sign. That misses our mark for the differences. The barrier wasn't checked apart from the other terms. In tests, a final mesh 1.6 times as dense moved 9 barriers by 0.01 eV on average (0.4% of their size, and 0.03 eV at most), and 21 vacancies' formation energies by 0.03 eV on average (1.4% of their size, and 0.13 eV at most). Cells of twice the size moved 14 barriers by 0.09 eV on average (3.0% of their size, and 0.39 eV at most), and 12 vacancies' formation energies by 0.07 eV on average (2.3% of their size, and 0.29 eV at most). VASP in our DFT code's place moved 7 barriers by 0.01 eV on average (0.3% of their size, and 0.02 eV at most), and 4 vacancies' formation energies by 0.01 eV on average (0.3% of their size, and 0.02 eV at most). The search can miss a lower path or form. Of 53 routes that a test searched again, twice as hard and with other potentials, 4 ended with a saddle or a resting form over 0.1 eV lower, and 2 with one that much higher, by up to 23% of the barrier. Binding energies are less sure in proportion. The denser mesh moved 7 of them by 0.03 eV on average (9% of their size, and 0.06 eV at most), and the larger cells moved 10 by 0.04 eV (10%, and 0.14 eV at most).", "host": {"name": "β-W", "structure": "A15 (the β phase)", "space_group": "Pm-3n (223)", "r²SCAN lattice constants, Å": [5.054, 5.054, 5.054], "r²SCAN bulk modulus, GPa": 314, "supercell": "128 sites, at least 14.29 Å from their images"}, "values": {"migration barrier, eV": {"r²SCAN": 4.27, "PBEsol": 4.13, "RPBE": 4.08, "optB86b-vdW": 4.08}, "vacancy's formation energy, eV": {"r²SCAN": 3.76, "PBEsol": 3.75, "RPBE": 3.47, "optB86b-vdW": 3.61}, "activation energy with equilibrium vacancies, eV": {"r²SCAN": 5.94, "PBEsol": 5.84, "RPBE": 5.57, "optB86b-vdW": 5.7}, "binding energy of the lowest pair, eV": {"r²SCAN": 2.1, "PBEsol": 2.05, "RPBE": 1.98, "optB86b-vdW": 1.99}, "activation energy at a fixed concentration of vacancies, eV": {"r²SCAN": 2.18, "PBEsol": 2.08, "RPBE": 2.1, "optB86b-vdW": 2.09}, "the path's highest hop that moves the guest": {"in which": "the guest moves 2.9 Å", "its top over the lowest pair, eV": {"r²SCAN": 4.24, "PBEsol": 4.13, "RPBE": 4.08, "optB86b-vdW": 4.08}}, "directions": "That barrier is for travel along [0 1 0] or any equivalent. A vacancy that goes further than 5.1 Å from the guest wasn't tried, and might open more directions at that barrier.", "migration barrier in all three dimensions (an upper bound), eV": {"r²SCAN": 5.01, "PBEsol": 4.76, "RPBE": 4.69, "optB86b-vdW": 4.67}, "agreement": "r²SCAN, PBEsol, RPBE and optB86b-vdW put the migration barrier from 4.08 to 4.27 eV, a spread of 4% of r²SCAN's value."}, "rates": {"about": "Each is log₁₀ of a rate in s⁻¹, as ν exp(−E/kT) with that functional's energy. ν is 3 THz, the frequency in a sine-shaped well of the limiting hop's r²SCAN height, length and mass. That leaves out the entropy and the number of equivalent hops, which can add two or more decades, and an error of 0.1 eV is 0.75 decades at 400 °C.", "one pair's passages over the highest saddle": {"100 °C": {"r²SCAN": -45.3, "PBEsol": -43.4, "RPBE": -42.6, "optB86b-vdW": -42.7}, "400 °C": {"r²SCAN": -19.5, "PBEsol": -18.5, "RPBE": -18.1, "optB86b-vdW": -18.1}, "800 °C": {"r²SCAN": -7.6, "PBEsol": -6.9, "RPBE": -6.7, "optB86b-vdW": -6.7}}, "one guest atom's, with equilibrium vacancies": {"100 °C": {"r²SCAN": -67.8, "PBEsol": -66.4, "RPBE": -62.8, "optB86b-vdW": -64.5}, "400 °C": {"r²SCAN": -32.0, "PBEsol": -31.2, "RPBE": -29.2, "optB86b-vdW": -30.2}, "800 °C": {"r²SCAN": -15.4, "PBEsol": -14.9, "RPBE": -13.7, "optB86b-vdW": -14.3}}}, "the lowest form, in r²SCAN": {"form": "The guest lies off the sites, 1.26 Å from the nearest. Empty sites: W (1.3 Å from the guest), W (1.3 Å from the guest).", "guest's nearest atoms' distances, Å": {"W": [2.72, 2.72, 2.97, 2.97, 2.97, 2.97, 3.51, 3.51, 3.52, 3.52]}, "guest's Bader charge, e": 1.46, "guest's Bader volume, Å³": 14.3, "guest's moment, μB": 0.0, "relaxation volume, Å³": -0.4, "atoms around the guest (x y z from it, Å)": "W 0.00 0.00 -2.72; W 0.00 0.00 2.72; W 0.00 2.67 -1.31; W 0.00 2.67 1.31; W 0.00 -2.67 -1.31; W 0.00 -2.67 1.31; W -2.47 2.50 0.00; W -2.47 -2.50 0.00"}, "the highest saddle, in r²SCAN": {"on a hop in which": "an atom of W moves 2.63 Å", "that atom's nearest atoms' distances, Å": {"W": [2.52, 2.62, 2.63, 2.71, 2.73, 3.18]}, "guest's nearest atoms' distances, Å": {"W": [2.58, 2.69, 2.93, 2.93, 3.0, 3.04, 3.05, 3.08, 3.09, 3.17, 3.19, 3.3, 3.31]}, "guest's Bader charge, e": 1.32, "guest's Bader volume, Å³": 13.0, "guest's moment, μB": 0.0, "relaxation volume, Å³": 1.9, "atoms around the guest (x y z from it, Å)": "W -2.57 -0.01 0.22; W 2.68 0.02 0.21; W 1.41 -2.56 0.22; W 1.38 2.58 0.20; W -1.18 0.01 2.75; W 1.36 1.29 -2.40; W 1.48 -1.26 -2.34; W -1.16 2.65 -1.05; W -1.16 -2.67 -1.05; W -1.16 -2.55 1.48; W -1.16 2.58 1.48; W 1.36 -1.25 2.74; W 1.35 1.29 2.73; W -1.16 -1.11 -3.03"}, "path": {"about": "Energies here are r²SCAN's with the quicker settings, over form A, which is the lowest with the final ones. These hops can be repeated without end, and each round advances the guest by 2.53 Å along [0 1 0] on average.", "forms": {"A": {"energy, eV": 0.0, "form": "The guest lies off the sites, 1.26 Å from the nearest. Empty sites: W (1.3 Å from the guest), W (1.3 Å from the guest)."}, "B": {"energy, eV": 1.99, "form": "The guest is on a site of W, 0.35 Å from its centre. Empty site: W (2.5 Å from the guest)."}, "C": {"energy, eV": 2.16, "form": "The guest is on a site of W, 0.04 Å from its centre. Empty site: W (4.7 Å from the guest)."}, "D": {"energy, eV": 2.44, "form": "The guest is on a site of W, 0.1 Å from its centre. Empty site: W (3.0 Å from the guest)."}}, "hops": [{"from": "B", "to": "C", "in which": "an atom of W moves 2.63 Å", "top, eV": 4.29}, {"from": "C", "to": "D", "in which": "an atom of W moves 2.18 Å", "top, eV": 4.12}, {"from": "D", "to": "D", "in which": "the guest moves 2.9 Å", "top, eV": 4.23}, {"from": "D", "to": "C", "in which": "an atom of W moves 2.18 Å", "top, eV": 4.12}, {"from": "C", "to": "B", "in which": "an atom of W moves 2.63 Å", "top, eV": 4.29}]}, "run_times": ["r²SCAN relaxation of the perfect supercell, in our DFT code (128 atoms): 149 s on 16 vCPUs (AMD EPYC).", "r²SCAN single points at the full cutoff, on the fine mesh with a search for lower electronic states, and on the coarse mesh, in our DFT code, 2 runs (127 to 128 atoms): 1,585 to 1,845 s each on 16 vCPUs (AMD EPYC).", "single points in PBEsol, RPBE, optB86b-vdW, in our DFT code, 2 runs (127 to 128 atoms): 244 to 515 s each on 8 vCPUs (AMD EPYC, Intel Xeon).", "relaxations of a reference crystal or molecule in each functional, in our DFT code, 6 runs (1 to 8 atoms): 4 to 27 s each on 8 vCPUs (AMD EPYC, Intel Xeon).", "a search for forms and paths with the learned potential PET-OMat-S 1.0, which only proposes structures (127 atoms): 638 s on 8 vCPUs (AMD EPYC).", "a stretch of the search for the lowest path, which is many r²SCAN relaxations and elastic bands, in our DFT code, 2 runs (127 atoms): 384 to 676 s each on one H100.", "a search for forms and paths with the learned potential PET-MAD-S 1.6, which only proposes structures (127 atoms): 1,145 s on 8 vCPUs (AMD EPYC).", "r²SCAN single points at the full cutoff, on the fine mesh with a search for lower electronic states, and on the coarse mesh, in our DFT code, 6 runs (127 to 128 atoms): 41 to 49 s each on one H100.", "single points in PBEsol, RPBE, optB86b-vdW, in our DFT code, 2 runs (127 to 128 atoms): 12 to 35 s each on one H100.", "a search for single sites' forms with the learned potential PET-OMat-S 1.0, which only proposes structures, 2 runs (127 to 128 atoms): 82 to 519 s each on 4 vCPUs (AMD EPYC).", "r²SCAN relaxations of one site, in our DFT code, 2 runs (127 to 128 atoms): 580 to 625 s each on 8 vCPUs (AMD EPYC 9755, Intel Xeon)."]}